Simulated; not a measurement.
{"formula": "Li3VO4", "space_group": "Pmn2_1", "property": "refractive index and optical absorption", "method": {"name": "r²SCAN by independent particles, moved to HSE06's gap, without excitons, local fields, phonons or spin–orbit coupling", "program": "dft", "known_error": "In our tests on 54 crystals with direct gaps over 1.2 eV, it missed the refractive index measured below the gap by 3% on average, while Abbe numbers were about a quarter too high, and absorption near the edge was often only half the measured."}, "notes": ["The onsets share the error of HSE06's gap. In our tests on 35 oxides of early transition metals to which it gave over 4 eV, HSE06's gap was always wider than the measured one, mostly an edge of absorption, by 1.0 eV on average.", "Coordinates of k are in the reciprocal axes of the conventional cell.", "The remaining notes are on the crystal's structure and ground state.", "In a chromate or an alkali metal's vanadate, the gap in r²SCAN can be too wide, as four were by 15 to 23% in our tests."], "values": {"refractive_index_at_long_wavelengths": 1.85, "electronic_permittivity": 3.42, "refractive_index_at_589_nm": 1.89, "birefringence_at_long_wavelengths": 0.004, "birefringence_at_589_nm": 0.004, "abbe_number": 31, "onset_of_direct_absorption_at_1_per_μm_eV": 5.81, "onset_above_band_gap_eV": 0.07, "onset_of_direct_absorption_at_10_per_μm_eV": 5.83, "direct_absorption_at_589_nm_per_μm": 0, "efficiency_of_an_ideal_solar_cell_0.5_μm_thick_by_direct_absorption_percent": 0.0}, "structure": {"cell": {"a": 6.286, "b": 5.413, "c": 4.923}, "sites": [["Li", "2a", 0, 0.1675, 0], ["Li", "4b", 0.2475, 0.3322, 0.4996], ["V", "2a", 0, 0.8303, 0.4907], ["O", "2a", 0, 0.1313, 0.5988], ["O", "2a", 0, 0.8274, 0.1436], ["O", "4b", 0.2247, 0.6802, 0.6005]], "relaxed_in": "r²SCAN", "starting_structure": "a measured one from the Crystallography Open Database"}, "measured": ["The measured optical gap is about 3.87 eV, the absorption edge at a thickness of about 0.7 mm, at room temperature, by optical transmission, on a single crystal, taken here to be of the form with space group Pmn2_1 (Kim et al., Journal of Crystal Growth, 2003).", "A measured optical gap includes the effect of vibrations, which usually narrow it, by as much as 1 eV in the widest gaps. The exciton's binding lowers it too, and only some calculations include that. It can lie above a calculated one where the gap is indirect or forbidden, or where it is read from a Tauc plot, which depends on the kind of transition that is assumed."], "ground_state": {"method": "r²SCAN", "program": "dft", "energy_above_hull_meV_per_atom": 0, "magnetic_order": "none"}, "notes_on_the_results": {"notes": ["Every transition is moved up by 1.30 eV, which makes the least direct gap 5.81 eV, as in HSE06. The band gap in HSE06 is 5.74 eV, and without phonons nothing is absorbed between the two.", "The transition across r²SCAN's least direct gap, at the zone-boundary point k = (0.5, 0, 0.5), is weak: its Kane energy 2|p|²/m is 0.56 eV, as a mean over polarisations (0.99 along a, 0.04 along b and 0.64 along c). Several states lie at each end, and the Kane energy is summed over those at one end. The first transition at that point whose mean Kane energy is 1 eV or more lies 0.31 eV higher. But absorption is strong just above that gap, so the transition across the least direct gap doesn't describe the edge.", "Up to 13 eV, the mean ε₂, smoothed, has peaks of 6.7 at 6.1 eV, 7.1 at 8.4 eV and 6.1 at 9.0 eV."]}, "run_times": {"this_property": ["HSE06 single point with band energies (16 atoms, 36 k-points, bands at 9 k-points): 23 s on 16 vCPUs (AMD EPYC).", "r²SCAN single point with independent-particle optics, 2 runs (16 atoms, 96 k-points): 37 s (1 k-point for the optics, 38 empty bands) and 6.2 min (51 empty bands) on 4 vCPUs (Intel Xeon).", "Together these used 33 vCPU-minutes."]}}